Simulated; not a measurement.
{"formula": "Sr2Cu4AgAs3", "space_group": "P-4m2", "property": "orbital make-up of the electronic states", "method": {"name": "r²SCAN, with Löwdin's projections of the states", "program": "our DFT code", "known_error": "In our tests on 61 crystals, our DFT code and VASP agreed within 0.05 eV on a centre and 1 point on a share nine times in ten, but another choice of orbitals often changes a share by 10 to 60% of itself, and typically moves a centre by 0.1 eV, or by 0.3 for an early metal's d and 0.7 for a metal's p."}, "notes": ["Our DFT code projects the states on free atoms' orbitals, made orthogonal by Löwdin's method, and our own script averages over energy, so counts and shares are approximate.", "A shell's centre is the mean energy of the middle 80% of its filled states, over all its element's atoms, and its marks are the means around their 10% and 90% points. Its count includes its share of the bonds, so a formally empty shell has one too.", "Energies are from the Fermi level, and states are counted down to −12 eV, or −17 for As 4s and As 4p. A shell may have gaps between its marks, so its centre is a mean and needn't be a level. Weight in a distant band can pull a mark far out, and the centre too.", "Densities of states are of both spins, and are converged to about 5%, except beside narrow peaks and in dips. Those at the Fermi level are averaged over about 0.1 eV, so beside a steep edge they take in its tail.", "The rest of the states lies in shells that aren't named, such as most elements' outer s, or in no orbital, as between the atoms. Most metals' empty p shells aren't projected on, so their neighbours' counts and shares take in part of that weight.", "The empty d shell of Sr is projected on for the shares, and not for the counts.", "The d shell of Sr is wide enough to take in part of the neighbours' states, so its weight at the Fermi level can be too high."], "values": {"filled_shells": {"Cu 3d": {"electrons_per_atom": 9.8, "centre_eV": -3.07, "lower_mark_eV": -4.3, "upper_mark_eV": -2.0}, "Ag 4d": {"electrons_per_atom": 9.9, "centre_eV": -5.44, "lower_mark_eV": -6.1, "upper_mark_eV": -3.5}, "As 4s": {"electrons_per_atom": 1.7, "centre_eV": -11.36, "lower_mark_eV": -12.0, "upper_mark_eV": -6.5}, "As 4p": {"electrons_per_atom": 4.4, "centre_eV": -3.36, "lower_mark_eV": -5.7, "upper_mark_eV": -0.8}}, "states_at_the_fermi_level_per_eV_per_atom": 0.25, "mean_states_per_eV_per_atom_in_ranges_from_the_fermi_level": {"−1.5 to 0 eV": 0.41, "−0.3 to 0 eV": 0.25, "0 to 0.3 eV": 0.22, "0 to 1.5 eV": 0.24}, "shares_at_the_fermi_level_percent": {"As 4p": 48, "Cu 3d": 22, "Sr 4d": 14, "As 4s": 2, "Ag 4d": 2, "the rest": 13}, "states_at_the_fermi_level_per_eV_per_atom_of_its_element": {"Sr 4d": 0.18, "Cu 3d": 0.14, "Ag 4d": 0.039, "As 4s": 0.014, "As 4p": 0.4}}, "structure": {"cell": {"a": 4.293, "c": 10.169}, "sites": [["Sr", "2g", 0, 0.5, 0.2412], ["Cu", "1a", 0, 0, 0], ["Cu", "1b", 0.5, 0.5, 0], ["Cu", "2g", 0, 0.5, 0.6327], ["Ag", "1c", 0.5, 0.5, 0.5], ["As", "1d", 0, 0, 0.5], ["As", "2g", 0, 0.5, 0.8687]], "relaxed_in": "r²SCAN", "starting_structure": "a calculated one from the Alexandria database"}, "ground_state": {"method": "r²SCAN", "program": "our DFT code", "energy_above_hull_meV_per_atom": 56, "magnetic_order": "none"}, "notes_on_the_results": {"notes": ["Within 1.5 eV of the Fermi level the density of states, per eV and atom and averaged over about 0.1 eV, is highest (0.67) at the lower end of that range. Within 1.5 eV of the Fermi level it is lowest (0.17) at +1.20 eV."]}, "run_times": {"this_property": ["Our DFT code, r²SCAN single point with density of states, 2 runs (10 atoms, 256 k-points, 1,575-point k-mesh for the density of states): 34 to 37 s each on 16 vCPUs (AMD EPYC).", "Of these, the runs added for the analysis of the shells (methods run: r²SCAN) used 9.1 vCPU-minutes.", "Of these, the runs added for the analysis of the Fermi level (methods run: r²SCAN) used 9.9 vCPU-minutes.", "A calculation may also rest on runs that weren't added for it."]}}